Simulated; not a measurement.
{"step": "Al(CH2CHCH2)Cl2* → Al(CH2CHCH2)Cl* + Cl*", "face": "IrAl(110)", "about": "Part of a network of reactions for the thermal atomic layer deposition of IrAl on itself. The slab was cut from the crystal at rev-vdW-DF2's lattice (a = 3.006 Å), and is 6.5 Å thick, with its lowest 50% of atoms held and Al and Ir outermost. In rev-vdW-DF2 it had the lowest surface energy, by only 1 to 3%, of 8 endings of 5 low-index faces that aren't polar, each in its smallest cell, at chemical potentials midway between those of the film's equilibria with its two neighbouring solids. In rev-vdW-DF2's tests of this slab with Cl, CO and an adatom, a finer k-mesh than the energies' moved an energy of adsorption by up to 0.04 eV (2.2%), a wider cell (where the site was the same) by 0.02 eV (1.0%), and more held layers by 0.08 eV (4.1%), where the percentages are of those energies' mean size.", "method": "Plane-wave PAW DFT in our DFT code. rev-vdW-DF2 made the structures and vibrations, from starts that learned potentials proposed, and r²SCAN+rVV10, optB88-vdW and RPBE are single points on those structures. optB88-vdW is close kin to rev-vdW-DF2, so their agreement shows little, and RPBE has no dispersion, so it binds large fragments too weakly. A star marks what is adsorbed. Each fragment is alone in its cell on a clean face, where a film that grows is crowded and rough. Energies are electronic, with no zero-point energy unless they say so. The slab is Al32Ir32, with its lowest 32 atoms held, in a cell of 1.02 nm² by 25 Å, with a dipole correction. Its k-mesh is 2×2 shifted for structures and 3×3 for energies, which are extrapolated from a Gaussian smearing of 0.2 eV. Each energy had a search for lower electronic states. rev-vdW-DF2's also tested for a magnet, and the other methods have spin only where it found one. Wavenumbers are with the slab held still, so by the reduced mass the stretch of a bond to one of its atoms is too low, by up to about half where that atom is much the lighter. Reactants and products are each at their lowest found, and apart, from runs that aren't among those timed here. Free molecules and solids were relaxed in rev-vdW-DF2 too, in cells and meshes of their own, and each method has one cutoff for them and the slab. Atoms count as bonded within 1.22 times the sum of their covalent radii plus 0.1 Å, and hollows of different stacking aren't told apart.", "search": "The learned potential PET-MAD began 18 scans and 40 guesses with the bonds half made, and refined the lowest, which it also tried at 24 other places. Another learned potential climbed from 32 copies of the lowest tops. DFT tried 4 of the lowest paths, and a lower one may exist. Moves between sites and conformers are taken to be faster than the step. One calculator jumped between all these structures, which is the likely cause of any warning on its trajectory's energy.", "known_errors": ["Against 15 barriers of small molecules on Ru, Rh, Ir and NiAl, derived from measurements (three are those of functionals that match molecular beams, one of them RPBE), the mean absolute error was 0.41 eV (46% of the mean size) in rev-vdW-DF2, 0.50 (55%) in r²SCAN+rVV10, 0.35 (39%) in optB88-vdW and 0.16 (18%) in RPBE. On average rev-vdW-DF2 put the 7 from the gas 0.56 eV (77%) too low, the 5 splittings on the surface 0.29 eV (31%) too low and the 3 recombinations 0.28 eV (22%) too high. In rev-vdW-DF2, 29 differences between them of over 0.2 eV (0.87 on average) were 58% off, and 86% had the right sign. So rev-vdW-DF2 missed our pass mark (0.2 eV and 25%, with differences under 50% off and 85% right in sign). RPBE met it. Trends between faces are barely tested. No measured case had a halogen, a precursor or a large ligand, or was on Mo or a silicide.", "In all 26 whole reactions that were checked against tabulated enthalpies (of metal halides, carbonyls and RuO₄), all four methods put the way from the gaseous precursor to the film too far uphill, by a mean 1.6 to 1.9 eV a molecule (47% to 57% of the mean size). Their spread doesn't show this error, and how it's shared among the steps is unknown.", "A random 162 steps were searched again on PET-MAD alone, about three times as hard and from another seed. In rev-vdW-DF2 its top was over 0.1 eV lower (about 14% of a typical barrier) in 24, and that much higher in 11. Only 10 of the lower ones were converged saddles that lead to the products, and those were at most 0.5 eV lower.", "As a test of the program alone, VASP made r²SCAN+rVV10 single points on the same structures for 1099 steps of smaller fragments without spin. Its barriers differed from our DFT code's by a mean 0.004 eV (0.6% of their mean size), and by at most 0.03."], "outcome": "The top is a saddle that was converged on DFT's forces, with a negative curvature along its mode. DFT relaxations from its two sides gave the structures before and after it. Those could stop at 0.05 eV/Å, so either may be a shelf and no true minimum.", "top_above_the_reactants_eV": {"rev-vdW-DF2": 0.24, "r²SCAN+rVV10": 0.28, "optB88-vdW": 0.23, "RPBE": 0.23, "range": "0.05 eV, 20% of their mean size (0.05 eV without RPBE)"}, "top_above_the_free_molecule_eV": {"rev-vdW-DF2": -2.66, "r²SCAN+rVV10": -3.01, "optB88-vdW": -2.54, "RPBE": -1.18, "range": "1.83 eV, 78% of their mean size (0.47 eV without RPBE)", "signs": "agree"}, "reaction_energy_eV": {"rev-vdW-DF2": 0.07, "r²SCAN+rVV10": 0.06, "optB88-vdW": 0.11, "RPBE": 0.06, "range": "0.05 eV, of values near zero (0.05 eV without RPBE)", "signs": "agree"}, "rates": {"about": "By transition-state theory, at kT/h over the highest in free energy of the top and the two sides, with no tunnelling, diffusion or count of equivalent paths. Where two fragments meet, a constant is per site, and is to be multiplied by both coverages. The adsorbate's atoms vibrate harmonically on a rigid slab, with imaginary modes and those under 50 cm⁻¹ raised to that, which understates the entropy of what is loosely bound.", "°C": [200, 300, 400], "forward": {"rev-vdW-DF2_zero_point_change_to_the_top_eV": -0.01, "rev-vdW-DF2_prefactor_over_the_top_at_300_°C_per_s": "6.1e+12", "log10_rate_constant_per_s": {"rev-vdW-DF2": [10.3, 10.8, 11.1], "r²SCAN+rVV10": [9.9, 10.4, 10.8], "optB88-vdW": [10.4, 10.8, 11.1], "RPBE": [10.4, 10.8, 11.1], "range": [0.5, 0.4, 0.3], "range_without_RPBE": [0.5, 0.4, 0.3]}}, "backward": {"rev-vdW-DF2_zero_point_change_to_the_top_eV": 0.01, "rev-vdW-DF2_prefactor_over_the_top_at_300_°C_per_s": "2.3e+12", "log10_rate_constant_per_s": {"rev-vdW-DF2": [10.5, 10.8, 11.0], "r²SCAN+rVV10": [9.9, 10.3, 10.6], "optB88-vdW": [11.0, 11.3, 11.4], "RPBE": [10.5, 10.8, 11.0], "range": [1.1, 1.0, 0.8], "range_without_RPBE": [1.1, 1.0, 0.8]}}, "from_the_gas": {"about": "Of an ideal gas that is trapped at every collision, and then either leaves or takes this step, on 15 sites a nm².", "collisions_per_site_and_s_at_10_Pa": [6900.0, 6200.0, 5700.0], "log10_chance_per_collision": {"rev-vdW-DF2": [0.0, 0.0, 0.0], "r²SCAN+rVV10": [0.0, 0.0, 0.0], "optB88-vdW": [0.0, 0.0, 0.0], "RPBE": [0.0, 0.0, 0.0], "range": [0.0, 0.0, 0.0], "range_without_RPBE": [0.0, 0.0, 0.0]}}}, "in_rev-vdW-DF2": {"apart": {"Al(CH2CHCH2)Cl2*": "Al to 1 Al and 1 Ir; C to 1 Ir (×2); Cl to 1 Ir", "Al(CH2CHCH2)Cl*": "Al to 2 Al and 2 Ir; C to 1 Ir (×2)", "Cl*": "Cl to 2 Al and 1 Ir"}, "along_the_path": {"before": {"eV_against_the_top_on_the_structures_mesh": -0.16, "parting_Al1–Cl11_Å": 2.39, "bonded": "Al to 1 Al and 1 Ir; C to 1 Ir (×2); Cl to 1 Ir"}, "top": {"eV_against_the_top_on_the_structures_mesh": 0.0, "parting_Al1–Cl11_Å": 3.29, "bonded": "Al to 1 Al and 1 Ir; C to 1 Ir (×2); Cl to 2 Al and 1 Ir"}, "after": {"eV_against_the_top_on_the_structures_mesh": -0.16, "parting_Al1–Cl11_Å": 4.84, "bonded": "Al to 1 Al and 2 Ir; C to 1 Ir (×2); Cl to 1 Al and 1 Ir"}}, "at_the_top": {"bonds_to_the_slab_Å": {"Al1–Ir(s)": [2.42], "Al1–Al(s)": [3.04], "C2–Ir(s)": [2.21], "C5–Ir(s)": [2.31], "Cl11–Ir(s)": [2.51], "Cl11–Al(s)": [2.69, 2.74]}, "own_bonds_Å": {"C2–C5": 1.43, "Al1–C7": 2.01, "C5–C7": 1.5, "Al1–Cl10": 2.13}, "bader_charge_e": -0.11, "bader_charges_e": {"Al1": 2.12, "C2": -0.15, "C5": -0.09, "C7": -0.64, "Cl10": -0.82, "Cl11": -0.64}, "work_function_eV": {"clean": 5.22, "with_it": 5.21}, "d_band_centre_of_the_bonded_atoms_when_clean_eV": -1.69, "largest_move_of_a_slab_atom_Å": 0.2, "wavenumbers_cm-1": "46i 30 62 76 93 115 122 170 213 229 249 346 359 435 504 601 612 804 893 954 995 1016 1061 1164 1201 1339 1377 1437 2886 2930 2975 3002 3050", "structure_Å": "Al1 0.00 0.00 2.13; C2 -3.59 2.44 2.04; H3 -4.65 2.32 2.31; H4 -3.17 3.39 2.38; C5 -2.75 1.29 2.14; H6 -3.30 0.35 2.29; C7 -1.39 1.30 2.79; H8 -0.96 2.31 2.77; H9 -1.53 1.03 3.85; Cl10 1.22 -0.78 3.70; Cl11 -2.33 -2.32 1.97; Al(s) -0.51 1.98 -0.13; Ir(s) 0.33 -0.51 -0.21; Ir(s) -3.11 1.91 -0.05; Al(s) -2.27 -0.53 -0.10; Al(s) -4.03 -3.02 0.00; Ir(s) -1.31 -3.05 -0.21"}}, "notes": ["No barrier was sought between the gas and its adsorbed state."], "run_times": ["a search for a fragment's poses with the learned potential PET-MAD (75 atoms): 1,232 s on 16 vCPUs (Intel Xeon).", "a search for a step's saddles with the learned potential PET-MAD (75 atoms): 621 s on 16 vCPUs (Intel Xeon).", "rev-vdW-DF2 search for a saddle and its ends in our DFT code, with the learned potential PET-MAD choosing the steps, 2 runs (75 atoms): 252 to 963 s each on 16 vCPUs (AMD EPYC, Intel Xeon).", "rev-vdW-DF2 relaxation of a slab in our DFT code (64 atoms): 18 s on 16 vCPUs (AMD EPYC).", "rev-vdW-DF2 single point on a slab in our DFT code, with a search for lower electronic states, 3 runs (64 to 75 atoms): 13 to 181 s each on 16 vCPUs (AMD EPYC).", "r²SCAN+rVV10 single point on a slab in our DFT code, with a search for lower electronic states, 2 runs (64 to 75 atoms): 79 to 285 s each on 16 vCPUs (AMD EPYC, Intel Xeon).", "optB88-vdW single point on a slab in our DFT code, with a search for lower electronic states, 2 runs (64 to 75 atoms): 30 to 38 s each on 16 vCPUs (AMD EPYC).", "RPBE single point on a slab in our DFT code, with a search for lower electronic states, 2 runs (64 to 75 atoms): 19 to 46 s each on 16 vCPUs (AMD EPYC, Intel Xeon).", "searches for saddles and their ends with a learned potential, and not DFT (75 atoms): 6 s on one shared H100.", "rev-vdW-DF2 force constants of an adsorbate by finite differences in our DFT code, 2 runs (75 atoms): 785 to 1,029 s each on 16 vCPUs (Intel Xeon)."]}